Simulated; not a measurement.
{"fragment": "SiH2I", "formula": "SiH2I", "covered_by": "PF3*, 5 in the cell, or 4.3 a nm²", "face": "CoSi(100)", "about": "Part of a network of reactions for the thermal atomic layer deposition of CoSi on itself. The slab was cut from the crystal at rev-vdW-DF2's lattice (a = 4.419 Å), and is 7.5 Å thick, with its lowest 50% of atoms held and Co and Si outermost. In rev-vdW-DF2 it had the lowest surface energy, by only 1 to 3%, of 29 endings of 6 low-index faces that aren't polar, each in its smallest cell, at chemical potentials midway between those of the film's equilibria with its two neighbouring solids. In rev-vdW-DF2's tests of this slab with Cl, CO and an adatom, a finer k-mesh than the energies' moved an energy of adsorption by up to 0.008 eV (0.5%), a wider cell (where the site was the same) by 0.005 eV (0.3%), and more held layers by 0.01 eV (0.7%), where the percentages are of those energies' mean size. The clean slab has no moment in rev-vdW-DF2, but r²SCAN+rVV10 has a magnetic state that is 20 meV an atom lower, which isn't used.", "method": "Plane-wave PAW DFT in our DFT code. rev-vdW-DF2 made the structures and vibrations, from starts that learned potentials proposed, and r²SCAN+rVV10, optB88-vdW and RPBE are single points on those structures. optB88-vdW is close kin to rev-vdW-DF2, so their agreement shows little. RPBE has no dispersion, so it binds large fragments too weakly, to the slab and to each other. A star marks what is adsorbed. Energies are electronic, with no zero-point energy unless they say so. PET-MAD ran with D3 dispersion. The slab is Co48Si48, with its lowest 48 atoms held, in a cell of 1.17 nm² by 25 Å, with a dipole correction. Its k-mesh is 2×2 shifted for structures and 3×3 for energies, which are extrapolated from a Gaussian smearing of 0.2 eV. Each energy had a search for lower electronic states. rev-vdW-DF2's also tested for a magnet, and the other methods have spin only where it found one. In a bond or a structure the slab's atoms are marked (s) and the layer's (l), and z is from the slab's highest atom under the layer alone. Atoms count as bonded within 1.22 times the sum of their covalent radii plus 0.1 Å, and hollows of different stacking aren't told apart. Wavenumbers are with the slab held still, so by the reduced mass the stretch of a bond to one of its atoms is too low, by up to about half where that atom is much the lighter. The layer is held still too, so the stretch of a heavy atom's bond to one of its light atoms can be several times too low. The layer's copies are spectators, and whatever the equation names is added to them. Every structure has that same count, which stay whole on the slab but are arranged anew, and its energy is taken against the layer alone, as its own search arranged it, which needn't be the lowest way. What is added can squeeze the spectators into the rest of a small cell, which can cost more than on a wide face at this coverage. Only a metal atom that is added, bare or in a complex, may bond to spectators, and not if one of its ligands is their like. Any other bond to one counts as another species, and so as another step. Whether such a layer would form, or last at a process's temperature, isn't tested here.", "the_layer_alone_in_rev-vdW-DF2": {"copies_by_their_bonds": {"P to 1 Co": 5}}, "known_errors": ["Against 9 binding energies of H, O and small molecules on Ru, Rh and Ir, derived from measurements, the mean absolute error was 0.33 eV (29% of the mean size) in rev-vdW-DF2, 0.49 (43%) in r²SCAN+rVV10, 0.33 (29%) in optB88-vdW and 0.29 (25%) in RPBE. In rev-vdW-DF2, all of them were too strong. RPBE's error is mostly that of NH₃ and two alkanes, which it binds too weakly or not at all. In rev-vdW-DF2, 7 differences between them of over 0.2 eV (0.61 on average) were 25% off, and 100% had the right sign. So rev-vdW-DF2 missed our pass mark (0.2 eV and 25%, with differences under 50% off and 85% right in sign). Trends between faces are barely tested. No measured case had a halogen, a precursor or a large ligand, or was on Mo or a compound.", "That check is of clean faces. Among spectators only two values were checked, water's binding among O on Ru and CO's barrier to burning among O on Rh (with 0.44 of a layer, against the measured 0.5), and the mean absolute error was 0.18 eV (20% of the mean size) in rev-vdW-DF2, 0.33 (37%) in r²SCAN+rVV10, 0.18 (21%) in optB88-vdW and 0.27 (30%) in RPBE. These are too few for a pass.", "A lower arrangement may exist. A fragment that is no step's reactant has seldom had such a start.", "Of 161 random states and tops on covered faces, a search twice as long from another seed found one lower by over 0.1 eV for 29 (18%), by 1.12 eV at most, and only a higher one for 25. It found one for 1 of the 2 that had none.", "In 14 random cases with no spin in the narrower cells, VASP's r²SCAN+rVV10 gave the saddles' heights over their two ends within 0.008 eV of this program's on average (1.0% of their mean size), and 0.04 eV at worst."], "search": "The learned potential PET-MAD relaxed 68 starts, and then 32 changes to the lowest. Some were set aside, as a spectator rose out of contact with the slab (21 starts); a spectator broke up (3 starts); it bonded to a spectator (1 start). Another learned potential relaxed the lowest again. DFT relaxed 5 of the proposed structures.", "reaction": "SiH4(g) + HI(g) → SiH2I* + 1.5 H2(g)", "its_energy_eV": {"covered": {"rev-vdW-DF2": -1.52, "r²SCAN+rVV10": -1.72, "optB88-vdW": -1.61, "RPBE": -0.32, "range": "1.40 eV, 108% of their mean size (0.20 eV without RPBE)", "signs": "agree"}, "clean": {"rev-vdW-DF2": -2.73, "r²SCAN+rVV10": -3.03, "optB88-vdW": -2.54, "RPBE": -1.78}}, "rise_from_the_clean_face_eV": {"rev-vdW-DF2": 1.21, "r²SCAN+rVV10": 1.31, "optB88-vdW": 0.93, "RPBE": 1.46, "range": "0.53 eV, 43% of their mean size (0.38 eV without RPBE)", "signs": "agree"}, "in_rev-vdW-DF2": {"bonded": "Si to 1 Co", "bonded_on_the_clean_face": "Si to 2 Co and 2 Si; H to 1 Co; I to 1 Co and 1 Si", "bonds_to_the_slab_Å": {"Si1–Co(s)": [2.27]}, "own_bonds_Å": {"Si1–H2": 1.49, "Si1–H3": 1.51, "Si1–I4": 2.49}, "bader_charge_e": 0.11, "bader_charges_e": {"Si1": 1.81, "H2": -0.62, "H3": -0.63, "I4": -0.45}, "work_function_eV": {"the_layer_alone": 5.52, "with_it": 5.71}, "wavenumbers_cm-1": "34 52 66 156 249 350 477 665 737 903 2052 2163", "to_the_nearest_spectators_Å": ["H3–F(l) 2.80", "H2–P(l) 2.99", "Si1–F(l) 3.19"], "structure_Å": "Si1 0.00 0.00 2.12; H2 0.74 1.26 2.43; H3 -1.42 0.26 2.54; I4 0.73 -1.52 3.96; Co(s) 0.24 -0.51 -0.08; F(l) -4.17 -0.29 2.54; P(l) 3.42 2.55 2.08; F(l) -1.18 2.92 2.66"}, "run_times": ["a search for a fragment's layers with the learned potential PET-MAD (132 atoms): 3,594 s on 16 vCPUs (AMD EPYC).", "anneals by molecular dynamics, and relaxations with a learned potential, and not DFT (116 atoms): 90 s on one shared H100.", "relaxations with a learned potential, and not DFT, 2 runs (116 to 120 atoms): 1 to 2 s each on one shared H100.", "rev-vdW-DF2 relaxation of a slab in our DFT code, 9 runs (116 to 120 atoms): 84 to 307 s each on 16 vCPUs (AMD EPYC, Intel Xeon).", "rev-vdW-DF2 single point on a slab in our DFT code, with a search for lower electronic states, 4 runs (116 to 120 atoms): 25 to 1,695 s each on 16 vCPUs (AMD EPYC, Intel Xeon).", "a search for a fragment's poses with the learned potential PET-MAD (100 atoms): 354 s on 16 vCPUs (AMD EPYC).", "a search for a fragment's poses among spectators with the learned potential PET-MAD (120 atoms): 454 s on 16 vCPUs (AMD EPYC).", "r²SCAN+rVV10 single point on a slab in our DFT code, with a search for lower electronic states, 2 runs (116 to 120 atoms): 171 to 342 s each on 16 vCPUs (AMD EPYC, Intel Xeon).", "optB88-vdW single point on a slab in our DFT code, with a search for lower electronic states, 2 runs (116 to 120 atoms): 99 to 179 s each on 16 vCPUs (AMD EPYC, Intel Xeon).", "RPBE single point on a slab in our DFT code, with a search for lower electronic states, 2 runs (116 to 120 atoms): 47 to 50 s each on 16 vCPUs (AMD EPYC).", "rev-vdW-DF2 force constants of an adsorbate by finite differences in our DFT code (120 atoms): 750 s on 16 vCPUs (Intel Xeon)."]}